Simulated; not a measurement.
{"material": "amorphous Lu₀.₆Si₀.₄O₁.₇ on GaN", "family": "amorphous insulators on GaN and silicon carbide", "design": {"channel": "GaN", "host": "Lu", "guest": "Si", "share": 0.4, "nitrogen": 0}, "what": "one cell of amorphous Lu₀.₆Si₀.₄O₁.₇", "formula": "Lu24O68Si16", "method": "Quenched from the melt with the learned potential PET-MAD, which also gave the vibrations, and relaxed with its cell in r²SCAN (our DFT code). The gap with vibrations is from one snapshot, so its difference from the gap at rest is noisy. A gap is at Γ. It passes over one filled level for every 20 anions, and up to as many empty ones that are spread over fewer than ten atoms. The optical permittivity is from r²SCAN in VASP.", "check_against_measurements": {"summary": "Barriers for holes were compared with 18 photoemission values from three groups, mostly of simple oxides on GaN. A change of insulator within one group's values was 0.63 eV off, against 1.03 eV for predicting no change, but among the metal oxides alone it was hardly better than predicting no change. Barriers for electrons failed the same check (1.6 eV off, no better than no change), and oxynitrides, the interface's own dipole and the other properties are unchecked.", "properties": {"barrier for holes": {"bar": "missed, with an error in a change of 0.63 eV, where 0.5 was allowed and predicting no change gives 1.03", "least_change_taken_as_resolved": "0.65 eV"}}, "failed": {"barrier for electrons": "an error in a change of 1.63 eV, against a bar of 0.50 and 1.60 for predicting no change"}}, "known_limit": "Against 12 measured cases on GaN and SiC, ten of this method's conduction edges were within about 0.8 eV, as often high as low. MgO's was about 3 eV too low, and that of an oxide of Al and Ti 1.5 eV too high. So a change in the barrier for electrons between insulators was no better than predicting none.", "caveats": ["By our own rule, a cell is partly crystallised if its cations' strongest Bragg peak is over half a perfect crystal's. Glassy ones have 0.15 to 0.4 of it, and some lie between.", "The hybrid's gaps of these glasses can miss those of real films by about 2 eV either way. Silica's is 9.9 eV against a measured 8.9 (Afanas'ev and Stesmans, 2000), and MgO's barriers on GaN are 2.3 eV for holes and 0.1 for electrons, against a measured 1.2 and 2.8 (Supardan and colleagues, 2019)."], "quench_ps": 13.8, "partly_crystallised": false, "density_g_cm3": 6.486, "optical_permittivity_zz": 3.046, "gap_ev": {"r2scan": 4.056, "hse06": 5.204, "dielectric_dependent_pbe0": 6.689, "dielectric_dependent_pbe0_with_vibrations": 6.381}, "cations": {"Lu": {"anions_around": 6.25, "median_bond_angstrom": 2.258}, "Si": {"anions_around": 4.0, "median_bond_angstrom": 1.628}}, "largest_force_left_ev_angstrom": 0.054, "structure_from_learned_potential": {"lattice_angstrom": [[11.408, 0.0, 0.0], [0.0, 11.408, 0.0], [0.0, 0.0, 11.408]], "sites_fractional": [["Si", 0.7979, 0.6549, 0.1482], ["Lu", 0.2575, 0.8851, 0.3443], ["Si", 0.0802, 0.6574, 0.8199], ["O", 0.5565, 0.5398, 0.5218], ["Lu", 0.2131, 0.756, 0.6293], ["O", 0.6499, 0.7726, 0.4296], ["Lu", 0.9799, 0.4946, 0.9876], ["Si", 0.7843, 0.0737, 0.325], ["O", 0.5802, 0.4353, 0.9818], ["O", 0.285, 0.718, 0.0622], ["O", 0.5114, 0.7778, 0.8308], ["Si", 0.6604, 0.1323, 0.8692], ["O", 0.7266, 0.6208, 0.8189], ["O", 0.8585, 0.5307, 0.6416], ["O", 0.7974, 0.4356, 0.3845], ["O", 0.1532, 0.5784, 0.9224], ["Si", 0.4414, 0.9872, 0.108], ["O", 0.9267, 0.3296, 0.1102], ["Lu", 0.8197, 0.7949, 0.8516], ["Si", 0.2161, 0.5972, 0.0571], ["Lu", 0.0488, 0.6783, 0.3185], ["Lu", 0.9568, 0.3608, 0.3107], ["O", 0.3839, 0.967, 0.9765], ["O", 0.2275, 0.7096, 0.4396], ["Si", 0.9752, 0.2216, 0.5738], ["O", 0.8476, 0.9062, 0.9998], ["O", 0.489, 0.1228, 0.1105], ["Lu", 0.482, 0.978, 0.7989], ["Lu", 0.208, 0.3571, 0.3764], ["O", 0.0964, 0.8521, 0.273], ["O", 0.782, 0.0238, 0.4584], ["O", 0.1144, 0.7913, 0.8042], ["O", 0.0452, 0.2713, 0.4515], ["O", 0.735, 0.637, 0.2731], ["O", 0.7043, 0.1845, 0.9976], ["Si", 0.3142, 0.3316, 0.6489], ["O", 0.2906, 0.2366, 0.9858], ["Lu", 0.92, 0.8972, 0.5391], ["O", 0.0532, 0.4959, 0.396], ["Lu", 0.4674, 0.2806, 0.0027], ["Si", 0.0521, 0.2628, 0.0951], ["O", 0.52, 0.1684, 0.8546], ["O", 0.0993, 0.883, 0.5813], ["O", 0.4304, 0.7458, 0.598], ["O", 0.2412, 0.4114, 0.5583], ["Si", 0.3958, 0.4828, 0.1994], ["Lu", 0.0318, 0.4662, 0.5881], ["O", 0.9991, 0.0835, 0.5917], ["O", 0.55, 0.9001, 0.1329], ["O", 0.6554, 0.0742, 0.2663], ["O", 0.8578, 0.0025, 0.2279], ["Lu", 0.9871, 0.9046, 0.1244], ["O", 0.5033, 0.5708, 0.7465], ["O", 0.9163, 0.7294, 0.1674], ["O", 0.4314, 0.8038, 0.3555], ["O", 0.649, 0.9905, 0.8991], ["O", 0.6649, 0.328, 0.2222], ["O", 0.312, 0.6812, 0.7815], ["O", 0.317, 0.189, 0.6089], ["O", 0.1032, 0.6003, 0.692], ["O", 0.8289, 0.5295, 0.0908], ["Lu", 0.693, 0.1484, 0.5858], ["O", 0.8261, 0.2152, 0.327], ["O", 0.165, 0.1266, 0.8409], ["Lu", 0.2674, 0.8227, 0.9095], ["Lu", 0.1689, 0.036, 0.6624], ["Lu", 0.7131, 0.004, 0.0827], ["O", 0.7375, 0.1668, 0.7612], ["O", 0.8394, 0.4269, 0.8693], ["O", 0.3141, 0.4956, 0.3171], ["O", 0.9505, 0.65, 0.877], ["O", 0.9185, 0.7224, 0.446], ["O", 0.4512, 0.3693, 0.6494], ["Lu", 0.7623, 0.6233, 0.4611], ["Si", 0.1968, 0.2583, 0.8798], ["Lu", 0.5868, 0.6137, 0.9343], ["Si", 0.548, 0.4741, 0.6463], ["O", 0.6235, 0.2683, 0.4391], ["O", 0.4798, 0.0707, 0.4457], ["O", 0.0534, 0.1234, 0.0945], ["O", 0.839, 0.8502, 0.6876], ["O", 0.1335, 0.9071, 0.0081], ["O", 0.4395, 0.3493, 0.1859], ["O", 0.1209, 0.3114, 0.2104], ["O", 0.1018, 0.5721, 0.1379], ["O", 0.3391, 0.225, 0.3814], ["Lu", 0.5827, 0.7497, 0.2481], ["Lu", 0.2165, 0.0602, 0.0354], ["Lu", 0.5343, 0.8901, 0.5042], ["Si", 0.3533, 0.1245, 0.4799], ["O", 0.0911, 0.3219, 0.9629], ["O", 0.8407, 0.2552, 0.5577], ["O", 0.3073, 0.9236, 0.7357], ["O", 0.3195, 0.4982, 0.0773], ["O", 0.0388, 0.3025, 0.6727], ["O", 0.5787, 0.9969, 0.6459], ["Lu", 0.5135, 0.2016, 0.2889], ["Lu", 0.7409, 0.3628, 0.0475], ["O", 0.485, 0.5909, 0.2297], ["O", 0.6679, 0.4262, 0.7039], ["Lu", 0.4006, 0.6303, 0.4243], ["Si", 0.7219, 0.3205, 0.3527], ["Si", 0.4415, 0.6999, 0.7338], ["Si", 0.7825, 0.4984, 0.7584], ["O", 0.2601, 0.0187, 0.4807], ["O", 0.3254, 0.9882, 0.1919], ["O", 0.6891, 0.7083, 0.0664], ["O", 0.2604, 0.3386, 0.7813]]}, "structure_after_r2scan": {"lattice_angstrom": [[11.996, -0.071, -0.013], [-0.071, 11.045, 0.132], [-0.013, 0.132, 11.086]], "sites_fractional": [["Si", 0.7908, 0.662, 0.1539], ["Lu", 0.253, 0.8666, 0.3427], ["Si", 0.0637, 0.6798, 0.8234], ["O", 0.5515, 0.5329, 0.531], ["Lu", 0.2148, 0.7513, 0.6348], ["O", 0.6413, 0.7798, 0.4306], ["Lu", 0.9657, 0.5057, 0.9894], ["Si", 0.7871, 0.072, 0.3217], ["O", 0.5944, 0.4207, 0.9734], ["O", 0.2613, 0.7178, 0.0851], ["O", 0.4958, 0.7679, 0.8496], ["Si", 0.6718, 0.114, 0.8745], ["O", 0.7146, 0.6261, 0.8311], ["O", 0.8287, 0.547, 0.6448], ["O", 0.8103, 0.4417, 0.3875], ["O", 0.1307, 0.5944, 0.9284], ["Si", 0.4391, 0.9865, 0.1135], ["O", 0.9325, 0.331, 0.103], ["Lu", 0.8004, 0.8104, 0.8512], ["Si", 0.196, 0.5942, 0.0645], ["Lu", 0.0357, 0.6759, 0.3157], ["Lu", 0.9633, 0.3508, 0.3116], ["O", 0.3835, 0.9705, 0.9784], ["O", 0.2226, 0.6945, 0.4484], ["Si", 0.9933, 0.2268, 0.566], ["O", 0.8594, 0.9144, 0.9954], ["O", 0.4869, 0.1248, 0.1167], ["Lu", 0.4856, 0.9687, 0.7988], ["Lu", 0.2098, 0.3684, 0.3698], ["O", 0.0916, 0.8534, 0.2768], ["O", 0.8027, 0.0219, 0.4585], ["O", 0.1204, 0.8092, 0.8055], ["O", 0.061, 0.2456, 0.4328], ["O", 0.7195, 0.6352, 0.2752], ["O", 0.7093, 0.1617, 0.0087], ["Si", 0.327, 0.3358, 0.6416], ["O", 0.2984, 0.2462, 0.9747], ["Lu", 0.9364, 0.8994, 0.5378], ["O", 0.0567, 0.4908, 0.4], ["Lu", 0.4728, 0.2746, 0.9868], ["Si", 0.055, 0.2686, 0.0878], ["O", 0.5398, 0.1522, 0.8544], ["O", 0.1088, 0.8801, 0.5717], ["O", 0.4244, 0.7366, 0.6107], ["O", 0.2922, 0.4344, 0.5391], ["Si", 0.3945, 0.4867, 0.1674], ["Lu", 0.9908, 0.5003, 0.5829], ["O", 0.0124, 0.0878, 0.6085], ["O", 0.5396, 0.8949, 0.1396], ["O", 0.6607, 0.0676, 0.2709], ["O", 0.8576, 0.0002, 0.2242], ["Lu", 0.9924, 0.9198, 0.1186], ["O", 0.4962, 0.5576, 0.763], ["O", 0.9077, 0.7311, 0.1781], ["O", 0.4228, 0.7756, 0.3583], ["O", 0.6575, 0.9644, 0.8966], ["O", 0.6652, 0.3398, 0.2286], ["O", 0.3046, 0.6676, 0.7947], ["O", 0.3118, 0.193, 0.5955], ["O", 0.0822, 0.6158, 0.6944], ["O", 0.8152, 0.5348, 0.0896], ["Lu", 0.7191, 0.1389, 0.5898], ["O", 0.8249, 0.2187, 0.3166], ["O", 0.1714, 0.1319, 0.8371], ["Lu", 0.2662, 0.8227, 0.9199], ["Lu", 0.1781, 0.0337, 0.6631], ["Lu", 0.7159, 0.9722, 0.0907], ["O", 0.7526, 0.1567, 0.7706], ["O", 0.8361, 0.4291, 0.8711], ["O", 0.3369, 0.5036, 0.2992], ["O", 0.9395, 0.6721, 0.878], ["O", 0.9165, 0.7058, 0.457], ["O", 0.4599, 0.349, 0.6677], ["Lu", 0.7514, 0.6304, 0.4671], ["Si", 0.2018, 0.2682, 0.8727], ["Lu", 0.5816, 0.6116, 0.9599], ["Si", 0.5465, 0.464, 0.6605], ["O", 0.6426, 0.2646, 0.4488], ["O", 0.473, 0.0745, 0.4386], ["O", 0.0583, 0.124, 0.0945], ["O", 0.8456, 0.8618, 0.6842], ["O", 0.1426, 0.9168, 0.014], ["O", 0.4457, 0.3531, 0.1648], ["O", 0.1221, 0.3182, 0.2042], ["O", 0.0864, 0.5655, 0.1474], ["O", 0.3387, 0.232, 0.363], ["Lu", 0.5662, 0.7374, 0.2492], ["Lu", 0.2244, 0.0713, 0.0477], ["Lu", 0.5208, 0.8864, 0.5026], ["Si", 0.3498, 0.1258, 0.4645], ["O", 0.0977, 0.3286, 0.9545], ["O", 0.863, 0.2565, 0.5494], ["O", 0.3158, 0.9218, 0.7356], ["O", 0.2928, 0.4902, 0.0667], ["O", 0.0487, 0.3332, 0.6468], ["O", 0.5846, 0.9897, 0.6429], ["Lu", 0.5238, 0.211, 0.2895], ["Lu", 0.7439, 0.3515, 0.0478], ["O", 0.4877, 0.5943, 0.1399], ["O", 0.6628, 0.4195, 0.7168], ["Lu", 0.3818, 0.6059, 0.4546], ["Si", 0.7317, 0.3265, 0.3564], ["Si", 0.4301, 0.6862, 0.751], ["Si", 0.7658, 0.5046, 0.7689], ["O", 0.266, 0.0115, 0.4719], ["O", 0.3282, 0.9828, 0.1985], ["O", 0.6967, 0.737, 0.071], ["O", 0.2577, 0.3509, 0.7656]]}, "run_times": ["r²SCAN and HSE06 on the channel's crystal in our DFT code (4 atoms): 11 s on 16 vCPUs (Intel Xeon).", "melt, quench and vibrations of the glass with PET-MAD, 6 runs (108 atoms): 1,813 to 1,977 s each on 4 vCPUs (AMD EPYC, Intel Xeon).", "r²SCAN relaxation of the glass in our DFT code, 6 runs (108 atoms): 291 to 791 s each on 16 vCPUs (AMD EPYC).", "levels of the glass in our DFT code, once with HSE06 and twice with dielectric-dependent PBE0, 6 runs (108 atoms): 370 to 721 s each on 16 vCPUs (AMD EPYC, Intel Xeon).", "melt and quench of the insulator on the channel with PET-MAD, 10 runs (285 atoms): 726 to 1,690 s each on 16 vCPUs (AMD EPYC, Intel Xeon).", "r²SCAN relaxation of the stack in our DFT code, 10 runs (375 atoms): 449 to 918 s each on 16 vCPUs (AMD EPYC, Intel Xeon)."]}